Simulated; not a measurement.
{"formula": "C14H16O3", "space_group": "P2_1/m", "property": "spin–orbit splittings at the band edges", "method": {"name": "r²SCAN with spin–orbit coupling", "program": "dft", "known_error": "In our tests on 11 semiconductors with no atom heavier than tellurium, r²SCAN's split-off energies were typically 5% under the measured ones (in Carrier and Wei, arXiv:cond-mat/0403409), while its gaps are usually too narrow, and its spin splittings have had only one test against measurement (Sakano et al., arXiv:1205.3005)."}, "notes": ["The bands, and so the gap, were made self-consistent with spin–orbit coupling, with no atom moved.", "The crystal has an inversion, which with time reversal keeps every level twofold, so no band's spins are split.", "Coordinates of k are in the reciprocal axes of the conventional cell.", "The remaining notes are on the crystal's structure and ground state.", "In a crystal of molecules, the gap in r²SCAN+rVV10 was typically 35 to 45% narrower than by G₀W₀ in our tests."], "values": {"r²SCAN_gap_without_the_coupling_eV": 2.09, "r²SCAN_gap_with_the_coupling_eV": 2.09, "valence_top_at": "Γ", "conduction_bottom_at": "zone-boundary point k = (0.5, 0, −0.5)", "valence_spin_splitting_meV": 0, "valence_spin_splitting_coefficient_α_eV_Å": 0, "conduction_spin_splitting_meV": 0, "conduction_spin_splitting_coefficient_α_eV_Å": 0}, "structure": {"cell": {"a": 6.44, "b": 6.536, "c": 13.557, "beta": 97.91}, "sites": [["C", "2e", 0.0571, 0.25, 0.1644], ["C", "2e", 0.0753, 0.25, 0.5943], ["C", "2e", 0.0748, 0.25, 0.2735], ["C", "2e", 0.0915, 0.25, 0.495], ["C", "2e", 0.1353, 0.25, 0.761], ["C", "2e", 0.2143, 0.25, 0.0054], ["C", "2e", 0.2613, 0.25, 0.1186], ["C", "2e", 0.6956, 0.25, 0.5668], ["C", "2e", 0.7101, 0.25, 0.4648], ["C", "2e", 0.8826, 0.25, 0.63], ["C", "2e", 0.903, 0.25, 0.4278], ["C", "2e", 0.9044, 0.25, 0.3214], ["C", "4f", 0.3889, 0.0575, 0.1522], ["H", "2e", 0.231, 0.25, 0.315], ["H", "2e", 0.243, 0.25, 0.4692], ["H", "2e", 0.3625, 0.25, 0.9745], ["H", "2e", 0.5469, 0.25, 0.5956], ["H", "2e", 0.5678, 0.25, 0.4116], ["H", "2e", 0.752, 0.25, 0.2754], ["H", "4f", 0.1256, 0.1141, 0.9784], ["H", "4f", 0.1793, 0.1113, 0.8036], ["H", "4f", 0.304, 0.5803, 0.1248], ["H", "4f", 0.4248, 0.0448, 0.2331], ["H", "4f", 0.4634, 0.5641, 0.8789], ["O", "2e", 0.2334, 0.25, 0.6721], ["O", "2e", 0.8854, 0.25, 0.1119], ["O", "2e", 0.9127, 0.25, 0.7308]], "relaxed_in": "r²SCAN+rVV10", "starting_structure": "a measured one from the Crystallography Open Database"}, "ground_state": {"method": "r²SCAN+rVV10", "program": "dft", "energy_above_hull_meV_per_atom": 194, "magnetic_order": "none"}, "notes_on_the_results": {"notes": ["Without the coupling, neither edge is a threefold level that lies clear of the other bands, so no split-off energy is given."]}, "run_times": {"this_property": ["r²SCAN single point, 2 runs (66 atoms): 4 s (18 k-points) and 23 s (72 k-points) on 16 vCPUs.", "r²SCAN single point with band energies, 2 runs (66 atoms, 18 k-points): 15 s (bands at 27 k-points) and 19 s (bands at 55 k-points) on 16 vCPUs (Intel Xeon).", "r²SCAN+SOC single point with band energies (66 atoms, 18 k-points, with a search for the band edges over many further k-points): 49 s on 16 vCPUs (Intel Xeon).", "Together these used 29 vCPU-minutes."]}}